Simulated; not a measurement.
{"material": "Im-3m Ta(110) on Pm-3m PrHg(110)", "family": "joints between two conductors", "design": {"substrate": "PrHg", "film": "Ta", "fit": 1}, "method": "One abrupt interface between two stoichiometric slabs in vacuum, at 0 K, with the film strained to the substrate. Indices are on the axes of each space group's standard setting. Each crystal was relaxed beforehand in r²SCAN+rVV10 in VASP. The learned potential PET-MAD ranked its faces and endings, and with D3 chose the arrangement, and but for magnetic metals and some other magnets set the film's thinning and inner displacements and each slab's far face, which DFT holds as they are. r²SCAN+rVV10 in our DFT code (PAW, 480 eV, dipole correction) relaxed up to 6 Å on each side of the interface, and the same atoms of each slab alone, for up to three pairs of endings. The values are those of the pair with the highest work of separation less the cost of its two cuts, which is the potential's less what the bare slabs gain in DFT.", "check_against_measurements": {"summary": "The works were compared with published values for 30 pairs. The 6 pairs of solid elements, whose values rest on estimated surface energies, were 0.27 J/m² off (root mean square), but the 24 of a metal on a carbide, nitride or boride, mostly measured as liquid drops and then raised by 28% (the median by which the solid metals' calculated surface energies exceed their liquids' measured surface tensions), were 1.3 J/m² too high on average, and their differences hardly beat predicting none (1.15 against 1.26 J/m²). The work functions of 41 faces, nearly all of elements, were 0.31 eV off, and 0.11 eV too low on average. Works between other compounds, and the distance, are unchecked. About a fifth of the library was added after this comparison: most of its magnets, ordered alloys and semimetals, every crystal of over 24 atoms, and those with Pr, Nd or a noble gas.", "properties": {"work of separation": {"bar": "missed, with an error in a change of 1.18 J/m², against a bar of 0.45 and 1.44 for predicting no change", "least_change_taken_as_resolved": "1.45 J/m²"}, "contact potential": {"bar": "missed, with an error in a change of 0.41 eV, against a bar of 0.30 and 0.82 for predicting no change", "least_change_taken_as_resolved": "0.45 eV"}}}, "warnings": ["The 4f electrons of Pr are held in the core, as for a trivalent atom, by pslibrary's PAW files with an added f projector that was set by agreement with VASP.", "Nothing tests how far the two crystals would react in time, or whether this interface could be grown. Other faces, endings or oxygen contents can give very different values."], "substrate": {"formula": "PrHg", "space_group": "Pm-3m", "lattice_lengths_A": [3.825, 3.825, 3.825], "face": "(110)", "cells_in_the_ending": 1, "outer_planes_before_relaxing": "PrHg, PrHg at 2.7 Å", "on_the_relaxed_bare_face": "each element's outermost atom lies at a depth of 0.0 Å for Pr and 0.1 Å for Hg", "bare_work_function_eV": 3.36}, "film": {"formula": "Ta", "space_group": "Im-3m", "lattice_lengths_A": [3.294, 3.294, 3.294], "face": "(110)", "cells_in_the_ending": 1, "outer_planes_before_relaxing": "Ta, Ta at 2.3 Å", "note": "The lattice lengths are the unstrained crystal's, and the bare levels the strained film's.", "bare_work_function_eV": 4.95}, "fit": "8 cells of Ta(110) on 3 of PrHg(110), with [001] along [1-11], in 62.1 Å² and 70 atoms; the film is strained by +0.6% and +0.6% in the plane and −0.6% along its normal", "values": {"work_of_separation_J_per_m2": 2.8, "shortest_distance_across_A": 2.93, "contact_potential_eV": 1.6}, "standard_errors": {}, "definitions": {"work_of_separation_J_per_m2": "The energy to part the interface into two relaxed slabs, with the film still strained.", "shortest_distance_across_A": "The shortest distance between an atom of the substrate and one of the film.", "contact_potential_eV": "The film's work function less the substrate's, on the bare faces that join."}, "search": ["the learned potential PET-MAD, with D3's dispersion, relaxed 32 placings, and has a work of separation of 2.86 J/m² for this one", "PrHg ends, before relaxing and in one cell of its face, in PrHg, PrHg at 2.7 Å", "the potential has no spin, and was given La in place of Pr"], "other_endings": [], "bonding": "shortest distance across 2.93 Å (Ta–Hg, the film's atom first); contacts within 1.17 times their covalent radii and 0.7 Å of both atoms' shortest: Ta–Hg 16.1 per nm² at 2.93–3.38 Å, Ta–Pr 12.9 per nm² at 3.16–3.44 Å", "structure": {"cell_A": [[3.825, 5.41, 0.0], [-7.65, 5.41, 0.0], [0.0, 0.0, 38.4]], "symbols": "Pr Hg Pr Hg Pr Hg Pr Hg Pr Hg Pr Hg Pr Hg Pr Hg Pr Hg Pr Hg Pr Hg Pr Hg Pr Hg Pr Hg Pr Hg Ta Ta Ta Ta Ta Ta Ta Ta Ta Ta Ta Ta Ta Ta Ta Ta Ta Ta Ta Ta Ta Ta Ta Ta Ta Ta Ta Ta Ta Ta Ta Ta Ta Ta Ta Ta Ta Ta Ta Ta", "substrate_atoms": 30, "positions_from_the_learned_potential_A": [[-3.83, 5.39, 7.7], [-1.92, 8.1, 7.89], [-3.82, 8.11, 10.61], [-1.9, 5.41, 10.37], [-3.83, 5.41, 13.33], [-1.91, 8.11, 13.33], [-3.85, 8.16, 16.24], [-1.88, 5.5, 15.94], [-3.73, 5.78, 18.81], [-1.59, 8.32, 19.13], [-3.83, 10.8, 7.7], [-5.74, 8.1, 7.89], [0.0, 2.7, 10.61], [-5.73, 5.41, 10.37], [0.0, 0.0, 13.33], [1.91, 2.7, 13.33], [-0.07, 2.68, 16.27], [-5.75, 5.47, 15.99], [-3.93, 10.55, 18.81], [1.56, 2.61, 19.11], [-0.0, 5.39, 7.7], [-1.92, 2.69, 7.89], [0.0, 8.11, 10.61], [1.92, 5.41, 10.37], [0.0, 5.41, 13.33], [-1.91, 2.7, 13.33], [-3.81, 2.84, 16.28], [1.87, 5.44, 15.94], [-0.0, 5.47, 18.7], [-1.93, 2.77, 19.11], [-4.83, 6.82, 30.7], [-3.88, 8.18, 28.51], [-4.83, 6.83, 26.16], [-3.88, 8.18, 23.82], [-4.85, 6.8, 21.59], [-1.01, 4.12, 30.7], [-0.05, 5.47, 28.51], [-1.01, 4.12, 26.16], [-0.05, 5.47, 23.83], [-1.03, 4.17, 21.55], [1.86, 4.12, 30.7], [2.82, 5.47, 28.51], [1.86, 4.12, 26.16], [2.83, 5.49, 23.83], [1.87, 4.17, 21.56], [-2.92, 9.53, 30.7], [-5.79, 5.47, 28.51], [-2.92, 9.53, 26.16], [-5.79, 5.48, 23.83], [-2.91, 9.55, 21.59], [-1.96, 6.82, 30.7], [-1.01, 8.18, 28.51], [-1.96, 6.83, 26.16], [-1.01, 8.18, 23.8], [-1.97, 6.78, 21.57], [0.91, 6.82, 30.7], [-1.96, 2.77, 28.51], [0.9, 6.83, 26.16], [-1.96, 2.77, 23.8], [0.93, 6.79, 21.55], [-0.05, 1.41, 30.7], [0.91, 2.77, 28.51], [-0.05, 1.42, 26.16], [0.91, 2.77, 23.8], [-0.05, 1.45, 21.53], [-3.88, 4.12, 30.7], [-2.92, 5.47, 28.51], [-3.88, 4.12, 26.16], [-2.93, 5.46, 23.83], [-3.88, 4.1, 21.54]], "relaxed_positions_A": [[-3.83, 5.39, 7.7], [-1.92, 8.1, 7.89], [-3.82, 8.11, 10.61], [-1.9, 5.41, 10.37], [-3.83, 5.41, 13.33], [-1.91, 8.11, 13.33], [-3.83, 8.14, 15.98], [-1.87, 5.45, 15.89], [-3.76, 5.94, 18.7], [-1.44, 8.35, 19.09], [-3.83, 10.8, 7.7], [-5.74, 8.1, 7.89], [0.0, 2.7, 10.61], [-5.73, 5.41, 10.37], [0.0, 0.0, 13.33], [1.91, 2.7, 13.33], [-0.04, 2.64, 16.2], [-5.74, 5.44, 15.95], [-3.92, 10.37, 18.7], [1.41, 2.56, 19.09], [-0.0, 5.39, 7.7], [-1.92, 2.69, 7.89], [0.0, 8.11, 10.61], [1.92, 5.41, 10.37], [0.0, 5.41, 13.33], [-1.91, 2.7, 13.33], [-3.8, 2.84, 16.2], [1.85, 5.44, 15.89], [-0.02, 5.45, 18.63], [-1.93, 2.75, 19.03], [-4.82, 6.82, 30.6], [-3.86, 8.17, 28.41], [-4.82, 6.82, 26.06], [-3.86, 8.18, 23.78], [-4.84, 6.8, 21.57], [-0.99, 4.11, 30.6], [-0.04, 5.47, 28.41], [-0.99, 4.12, 26.06], [-0.04, 5.47, 23.76], [-0.99, 4.16, 21.51], [1.88, 4.11, 30.6], [2.83, 5.47, 28.41], [1.88, 4.12, 26.06], [2.84, 5.47, 23.76], [1.9, 4.17, 21.5], [-2.9, 9.52, 30.6], [-5.77, 5.47, 28.41], [-2.9, 9.53, 26.06], [-5.78, 5.47, 23.78], [-2.88, 9.55, 21.57], [-1.95, 6.82, 30.6], [-0.99, 8.17, 28.41], [-1.95, 6.82, 26.06], [-1.0, 8.18, 23.73], [-1.98, 6.77, 21.51], [0.92, 6.82, 30.6], [-1.95, 2.76, 28.41], [0.92, 6.82, 26.06], [-1.95, 2.76, 23.73], [0.91, 6.78, 21.51], [-0.04, 1.41, 30.6], [0.92, 2.76, 28.41], [-0.04, 1.41, 26.06], [0.93, 2.76, 23.73], [-0.06, 1.4, 21.45], [-3.86, 4.11, 30.6], [-2.9, 5.47, 28.41], [-3.86, 4.12, 26.06], [-2.91, 5.47, 23.76], [-3.84, 4.13, 21.46]], "largest_force_eV_per_A": 0.031}, "run_times": ["structure search with the learned potential PET-MAD and D3 (70 atoms): 78 s on 16 vCPUs (AMD EPYC).", "r²SCAN+rVV10 relaxation of a slab in our DFT code, 3 runs (30 to 70 atoms): 86 to 196 s each on 16 vCPUs (Intel Xeon).", "r²SCAN+rVV10 single point of a slab in our DFT code, 3 runs (30 to 70 atoms): 40 to 152 s each on 16 vCPUs (AMD EPYC, Intel Xeon)."]}